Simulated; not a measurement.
{"material": "Hf0.75Zr0.25O2 with Si on 3.12% of the cation sites, stress-free", "series": ["Fluorite oxides with 1 Si on cation sites, in a cell of 32 formula units, stress-free: the host changes", "Hf0.75Zr0.25O2 with 1 X on cation sites, in a cell of 32 formula units, stress-free: the element X changes", "Hf0.75Zr0.25O2 with n Si on cation sites, in a cell of 32 formula units, stress-free: the number n changes"], "method": "Plane-wave PAW DFT in our DFT code, with static nuclei, in a neutral periodic cell of 32 formula units, Hf23Zr8SiO64. Structures were searched with the learned potential PET-MAD, which also proposed the steps, and relaxed on r²SCAN+rVV10's forces at the k-point (¼, ¼, ¼). Values in r²SCAN, PBEsol and LDA are each relaxed again in that functional, on its own lattice, and HSE06's are single points on the r²SCAN+rVV10 structures. Energies, gaps and charges are taken on four k-points that include Γ, after a search for lower electronic states, which also tries spin in the main method, and in the others if the gap is narrow. A gap is between the last filled and the first empty level there, a defect's included. The smooth cutoff is centred at 570 eV, or 510 eV in HSE06. The cell's edges are free and its angles held, but for the monoclinic phase's own. The polar phase's long axis is a, its polar and spacer layers alternate along b, and its polar axis is c. Space groups are those of the pure oxides. Each phase was tested for a plateau by relaxing its atoms further, towards 0.001 eV/Å, and then its cell if they moved, and any fall of over 0.5 meV per formula unit was kept. The cations are in one fixed quasi-random arrangement. Coordinations are Hoppe's effective ones, with their weighted bond lengths. The search for the tetragonal phase leans against forms in which Hf and Zr lose their eighth bond, and of two searches for a sevenfold phase, one that keeps it whole is preferred to one that half collapses. Two cells' levels are lined up by the mean electrostatic potential at their O atoms. There is no vibrational, surface or interface energy.", "known_errors": ["The checks against measurements give mean differences, for r²SCAN+rVV10 unless another method is named. Our marks were set beforehand. A value's is in brackets, and changes between compositions or stresses have to be within 50% of their size, with 80% going the right way.", "The polar phase's lattice constants, against measured ones of HfO2 with Ce, Y or Zr and of ZrO2: 0.6% off on 16 values (mark 1%). This met our marks.", "The HSE06 gap, against a film of Hf0.5Zr0.5O2: 6% too high on 1 value (mark 10%). This met our marks.", "The tetragonal phase's energy over the monoclinic's at 0 K, against the heats of that change in hot HfO2 and ZrO2: 28% too high on 2 values (mark 30%); the change is 98% off. This missed our marks.", "Whether the dopants with which one lab found a high remanent polarisation (Y, La, Sr, Ba, Nd, Sm and Er) favour polar over monoclinic HfO2, at 6.25%, more than those with a low one (Al, Ga, In, Mg, Co and Ni): 42 of 42 pairs go the right way. This met our marks. The order within either group wasn't tested.", "Which way HfO2's phases move with more Y, Sr, Ba, Mg or Ce, against experiment: 5 of 6 go the right way. This met our marks. The wrong one is Mg's.", "Other dopants weren't checked, nor the effects of vacancies or strain.", "VASP's r²SCAN+rVV10 differs by 6% on 23 energies (of 36 meV per formula unit on average).", "In undoped crystals, on 33 energies (of 47 meV per formula unit on average), the differences from the RPA are 6% for r²SCAN+rVV10, 33% for r²SCAN, 13% for PBEsol, 35% for LDA and 50% for HSE06.", "A doped cell's stress-free phases are searched twice, the second time harder. So a lower form may remain.", "Another quasi-random arrangement of the dopants changed 84 energies between phases by 24% on average, and 28 meV per formula unit at most."], "doubts": ["Some of these results are doubtful; see the notes after them."], "energy_over_the_polar_phase_meV_per_formula_unit": {"monoclinic (P2₁/c)": {"r²SCAN+rVV10": -39.2, "r²SCAN": -56.1, "PBEsol": -56.3, "LDA": -45.6, "HSE06": -67.1, "methods_agree_on_the_sign": "yes"}, "antipolar orthorhombic (Pbca)": {"r²SCAN+rVV10": -6.7, "r²SCAN": -1.1, "PBEsol": -3.4, "LDA": -6.5, "HSE06": 2.2, "methods_agree_on_the_sign": "no"}, "tetragonal (P4₂/nmc)": {"r²SCAN+rVV10": 11.2, "r²SCAN": 10.3, "PBEsol": 13.9, "LDA": 10.7, "HSE06": 8.5, "methods_agree_on_the_sign": "yes"}, "non-polar orthorhombic (Pbcn)": {"r²SCAN+rVV10": 54.4, "r²SCAN": 17.4, "PBEsol": 53.4, "HSE06": -4.7, "methods_agree_on_the_sign": "no among these, but there is no value in LDA"}}, "lowest_of_these": {"r²SCAN+rVV10": "monoclinic", "r²SCAN": "monoclinic", "PBEsol": "monoclinic", "LDA": "monoclinic", "HSE06": "monoclinic"}, "changes": {"from": "Hf0.75Zr0.25O2, stress-free", "the monoclinic (P2₁/c) phase's energy over the polar phase's, in meV per formula unit": {"r²SCAN+rVV10": 2.3, "r²SCAN": 2.6, "PBEsol": 2.3, "LDA": 1.2, "HSE06": 0.4, "methods_agree_on_the_sign": "too close to tell"}, "the antipolar orthorhombic (Pbca) phase's energy over the polar phase's, in meV per formula unit": {"r²SCAN+rVV10": 11.6, "r²SCAN": 13.4, "PBEsol": 12.0, "LDA": 10.8, "HSE06": 14.2, "methods_agree_on_the_sign": "yes"}, "the tetragonal (P4₂/nmc) phase's energy over the polar phase's, in meV per formula unit": {"r²SCAN+rVV10": -56.3, "r²SCAN": -59.1, "PBEsol": -48.9, "LDA": -43.0, "HSE06": -57.1, "methods_agree_on_the_sign": "yes"}, "the non-polar orthorhombic (Pbcn) phase's energy over the polar phase's, in meV per formula unit": {"r²SCAN+rVV10": -22.9, "r²SCAN": -16.2, "PBEsol": -20.8, "HSE06": -12.1, "methods_agree_on_the_sign": "yes among these, but there is no value in LDA"}, "the polar phase's gap, in eV": {"r²SCAN+rVV10": -0.06, "r²SCAN": -0.04, "PBEsol": -0.06, "LDA": -0.08, "HSE06": -0.05, "methods_agree_on_the_sign": "yes"}, "the polar phase's last filled and first empty levels, in eV": {"HSE06": [0.03, -0.02]}}, "phases": {"polar orthorhombic (Pca2₁)": {"search": "PET-MAD relaxed 51 starts, of which 51 kept this phase, and r²SCAN+rVV10 refined 4.", "r²SCAN+rVV10": {"a_b_c_A": [5.256, 5.014, 5.041], "volume_per_cation_site_A3": 33.21, "by_element": {"Si": {"coordination": 5.3, "bond_A": 1.816, "bader_charge_e": 3.29}, "Hf": {"coordination": 6.6, "bond_A": 2.124, "bader_charge_e": 2.73}, "Zr": {"coordination": 6.7, "bond_A": 2.142, "bader_charge_e": 2.69}, "O": {"coordination": 3.3, "bond_A": 2.109, "bader_charge_e": -1.37}}, "mean_anion_shifts_from_fluorite_A": {"tetragonal_along_a": 0.374, "polar_along_c": 0.26, "antipolar_along_c": 0.278}, "rms_shift_from_the_pure_phase_A": 0.12}, "r²SCAN": {"a_b_c_A": [5.277, 5.027, 5.056]}, "PBEsol": {"a_b_c_A": [5.249, 5.01, 5.037]}, "LDA": {"a_b_c_A": [5.199, 4.972, 4.994]}, "gap_eV": {"r²SCAN+rVV10": 4.62, "r²SCAN": 4.63, "PBEsol": 4.06, "LDA": 4.06, "HSE06": 5.77}}, "monoclinic (P2₁/c)": {"search": "PET-MAD relaxed 59 starts, of which 59 kept this phase, and r²SCAN+rVV10 refined 4.", "r²SCAN+rVV10": {"a_b_c_A": [5.304, 5.096, 5.156], "angles_deg": [90.0, 90.0, 99.2], "volume_per_cation_site_A3": 34.39, "by_element": {"Si": {"coordination": 4.9, "bond_A": 1.789, "bader_charge_e": 3.28}, "Hf": {"coordination": 6.6, "bond_A": 2.121, "bader_charge_e": 2.72}, "Zr": {"coordination": 6.7, "bond_A": 2.132, "bader_charge_e": 2.69}, "O": {"coordination": 3.3, "bond_A": 2.107, "bader_charge_e": -1.36}}}, "r²SCAN": {"a_b_c_A": [5.33, 5.115, 5.159], "angles_deg": [90.0, 90.0, 99.4]}, "PBEsol": {"a_b_c_A": [5.295, 5.093, 5.156], "angles_deg": [90.0, 90.0, 99.5]}, "LDA": {"a_b_c_A": [5.235, 5.046, 5.12], "angles_deg": [90.0, 90.0, 99.4]}, "gap_eV": {"r²SCAN+rVV10": 4.39, "r²SCAN": 4.45, "PBEsol": 3.81, "LDA": 3.75, "HSE06": 5.5}, "last_filled_and_first_empty_levels'_shifts_from_the_polar_phase_eV": {"HSE06": [0.07, -0.2]}}, "antipolar orthorhombic (Pbca)": {"search": "PET-MAD relaxed 51 starts, of which 51 kept this phase, and r²SCAN+rVV10 refined 4.", "r²SCAN+rVV10": {"a_b_c_A": [5.213, 4.991, 5.055], "volume_per_cation_site_A3": 32.88, "by_element": {"Si": {"coordination": 4.7, "bond_A": 1.768, "bader_charge_e": 3.27}, "Hf": {"coordination": 6.8, "bond_A": 2.132, "bader_charge_e": 2.73}, "Zr": {"coordination": 6.8, "bond_A": 2.145, "bader_charge_e": 2.69}, "O": {"coordination": 3.3, "bond_A": 2.112, "bader_charge_e": -1.37}}}, "r²SCAN": {"a_b_c_A": [5.222, 5.006, 5.071]}, "PBEsol": {"a_b_c_A": [5.209, 4.989, 5.051]}, "LDA": {"a_b_c_A": [5.169, 4.948, 5.006]}, "gap_eV": {"r²SCAN+rVV10": 4.31, "r²SCAN": 4.31, "PBEsol": 3.76, "LDA": 3.76, "HSE06": 5.45}, "last_filled_and_first_empty_levels'_shifts_from_the_polar_phase_eV": {"HSE06": [0.06, -0.26]}}, "tetragonal (P4₂/nmc)": {"search": "PET-MAD relaxed 51 starts, of which 51 kept this phase, and r²SCAN+rVV10 refined 9.", "r²SCAN+rVV10": {"a_b_c_A": [5.199, 5.063, 5.053], "volume_per_cation_site_A3": 33.25, "by_element": {"Si": {"coordination": 4.0, "bond_A": 1.665, "bader_charge_e": 3.31}, "Hf": {"coordination": 6.5, "bond_A": 2.125, "bader_charge_e": 2.74}, "Zr": {"coordination": 6.6, "bond_A": 2.15, "bader_charge_e": 2.7}, "O": {"coordination": 3.1, "bond_A": 2.101, "bader_charge_e": -1.37}}, "rms_shift_from_the_pure_phase_A": 0.27, "share_of_Hf_and_Zr_with_eight_bonds_of_those_that_vacancies_allow": 0.48}, "r²SCAN": {"a_b_c_A": [5.224, 5.078, 5.063]}, "PBEsol": {"a_b_c_A": [5.192, 5.067, 5.049]}, "LDA": {"a_b_c_A": [5.129, 5.019, 5.01]}, "gap_eV": {"r²SCAN+rVV10": 4.63, "r²SCAN": 4.65, "PBEsol": 4.08, "LDA": 4.09, "HSE06": 5.8}, "last_filled_and_first_empty_levels'_shifts_from_the_polar_phase_eV": {"HSE06": [-0.07, -0.04]}}, "non-polar orthorhombic (Pbcn)": {"search": "PET-MAD relaxed 51 starts, of which 51 kept this phase, and r²SCAN+rVV10 refined 2.", "r²SCAN+rVV10": {"a_b_c_A": [5.661, 4.912, 5.173], "volume_per_cation_site_A3": 35.96, "by_element": {"Si": {"coordination": 5.8, "bond_A": 1.835, "bader_charge_e": 3.31}, "Hf": {"coordination": 5.8, "bond_A": 2.079, "bader_charge_e": 2.74}, "Zr": {"coordination": 5.8, "bond_A": 2.095, "bader_charge_e": 2.71}, "O": {"coordination": 2.9, "bond_A": 2.069, "bader_charge_e": -1.37}}}, "r²SCAN": {"a_b_c_A": [5.703, 4.907, 5.196]}, "PBEsol": {"a_b_c_A": [5.668, 4.909, 5.171]}, "gap_eV": {"r²SCAN+rVV10": 4.87, "r²SCAN": 4.77, "PBEsol": 4.27, "HSE06": 6.02}, "last_filled_and_first_empty_levels'_shifts_from_the_polar_phase_eV": {"HSE06": [-0.27, -0.02]}}}, "r²SCAN+rVV10_structure_of_the_polar_phase": {"cell_A": [[10.512, 0.0, 0.0], [0.0, 10.027, 0.0], [0.0, 0.0, 10.082]], "fractional_positions": {"Si": "0.0310 0.9925 0.0116", "Hf": "0.0165 0.0107 0.4960; 0.9773 0.2374 0.7522; 0.0130 0.5046 0.5023; 0.9860 0.7426 0.2506; 0.2244 0.0084 0.7575; 0.2683 0.2477 0.0071; 0.2656 0.2413 0.5017; 0.2309 0.5088 0.7475; 0.2639 0.7420 0.5014; 0.5134 0.0078 0.0009; 0.4889 0.2432 0.2520; 0.4799 0.2442 0.7495; 0.5181 0.5117 0.9970; 0.5166 0.5092 0.5010; 0.4856 0.7394 0.2512; 0.4812 0.7418 0.7490; 0.7342 0.0045 0.2488; 0.7273 0.0102 0.7462; 0.7623 0.2417 0.9958; 0.7693 0.2418 0.4946; 0.7350 0.5115 0.7488; 0.7676 0.7505 0.0021; 0.7668 0.7424 0.4996", "Zr": "0.9882 0.2331 0.2362; 0.0148 0.5087 0.9983; 0.9842 0.7484 0.7508; 0.2388 0.0080 0.2482; 0.2343 0.5090 0.2533; 0.2656 0.7401 0.0005; 0.5135 0.0106 0.5000; 0.7376 0.5062 0.2483", "O": "0.1410 0.1367 0.1197; 0.1183 0.1459 0.3743; 0.1328 0.1479 0.6316; 0.0770 0.1109 0.8836; 0.0719 0.4047 0.1738; 0.1829 0.4107 0.4333; 0.0642 0.4102 0.6810; 0.1804 0.4032 0.9228; 0.1351 0.6444 0.1281; 0.1143 0.6436 0.3772; 0.1325 0.6453 0.6256; 0.1155 0.6454 0.8762; 0.0637 0.9116 0.1657; 0.1809 0.9076 0.4237; 0.0660 0.9099 0.6716; 0.1757 0.9122 0.9434; 0.3910 0.1086 0.1271; 0.3669 0.1075 0.3755; 0.3803 0.1059 0.6275; 0.3502 0.1127 0.8775; 0.3196 0.3400 0.1832; 0.4335 0.3406 0.4306; 0.3164 0.3437 0.6773; 0.4329 0.3434 0.9312; 0.3869 0.6050 0.1252; 0.3666 0.6068 0.3765; 0.3827 0.6076 0.6242; 0.3652 0.6043 0.8743; 0.3187 0.8386 0.1809; 0.4319 0.8403 0.4305; 0.3099 0.8410 0.6840; 0.4288 0.8437 0.9265; 0.6407 0.1405 0.1245; 0.6187 0.1444 0.3734; 0.6318 0.1496 0.6237; 0.5992 0.1425 0.8761; 0.5698 0.4085 0.1756; 0.6811 0.4091 0.4273; 0.5657 0.4135 0.6817; 0.6836 0.4120 0.9258; 0.6372 0.6454 0.1231; 0.6169 0.6443 0.3745; 0.6340 0.6459 0.6238; 0.6146 0.6489 0.8739; 0.5668 0.9074 0.1788; 0.6833 0.9107 0.4288; 0.5614 0.9103 0.6788; 0.6815 0.9127 0.9290; 0.9059 0.0935 0.0934; 0.8690 0.1041 0.3614; 0.8827 0.1055 0.6144; 0.8356 0.1325 0.8514; 0.8201 0.3334 0.1760; 0.9331 0.3400 0.4216; 0.8179 0.3475 0.6684; 0.9295 0.3468 0.9251; 0.8874 0.6066 0.1265; 0.8664 0.6069 0.3760; 0.8841 0.6097 0.6261; 0.8641 0.6195 0.8769; 0.8165 0.8368 0.1840; 0.9330 0.8428 0.4277; 0.8150 0.8428 0.6798; 0.9390 0.8690 0.9376"}}, "notes_on_the_results": {"doubts": ["The cell that is listed as tetragonal is so only on average. It has distorted with the cell's own period, and only 48% of the Hf and Zr that could have eight bonds keep them. An undistorted tetragonal phase would lie higher.", "In LDA, the Pbcn phase relaxed to a structure nearer to the polar phase. It ended 0.11 Å rms from the pure polar phase, with 0 atoms over 0.7 Å from its sites, and 6% of the way to the Pbcn phase."]}, "run_times": ["one phase's search with PET-MAD, and its r²SCAN+rVV10 relaxations in our DFT code, 10 runs (96 atoms): 182 to 900 s each on 8 vCPUs (AMD EPYC, AMD EPYC 9755, Intel Xeon, Intel Xeon 6975P-C).", "tighter r²SCAN+rVV10 relaxations of the phases in our DFT code, 6 runs (96 atoms): 61 to 349 s each on 8 vCPUs (AMD EPYC 9755).", "r²SCAN+rVV10 single points in our DFT code, with a search for lower electronic states and Bader charges (96 atoms): 2,584 s on 8 vCPUs (AMD EPYC 9755).", "the phases, bands and saddle relaxed again in r²SCAN, in our DFT code, with steps from PET-MAD (96 atoms): 2,941 s on 8 vCPUs (AMD EPYC 9755).", "tighter r²SCAN relaxations of the phases in our DFT code (96 atoms): 336 s on 8 vCPUs (AMD EPYC 9755).", "r²SCAN single points in our DFT code, with a search for lower electronic states (96 atoms): 985 s on 8 vCPUs (AMD EPYC 9755).", "the phases, bands and saddle relaxed again in PBEsol, in our DFT code, with steps from PET-MAD (96 atoms): 2,155 s on 8 vCPUs (AMD EPYC 9755).", "tighter PBEsol relaxations of the phases in our DFT code (96 atoms): 270 s on 8 vCPUs (AMD EPYC 9755).", "PBEsol single points in our DFT code, with a search for lower electronic states (96 atoms): 319 s on 8 vCPUs (AMD EPYC 9755).", "the phases, bands and saddle relaxed again in LDA, in our DFT code, with steps from PET-MAD (96 atoms): 2,590 s on 8 vCPUs (AMD EPYC 9755).", "tighter LDA relaxations of the phases in our DFT code (96 atoms): 268 s on 8 vCPUs (AMD EPYC 9755).", "LDA single points in our DFT code, with a search for lower electronic states (96 atoms): 252 s on 8 vCPUs (AMD EPYC 9755).", "HSE06 single points in our DFT code, with a search for lower electronic states, 2 runs (96 atoms): 77 to 79 s each on one H100.", "r²SCAN+rVV10 single points in our DFT code, with a search for lower electronic states (96 atoms): 242 s on 8 vCPUs (AMD EPYC 9755)."]}